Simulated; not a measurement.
{"formula": "Ag3Bi3SnS8", "space_group": "R-3m", "property": "refractive index and optical absorption", "method": {"name": "r²SCAN by independent particles, moved to HSE06's gap, without excitons, local fields, phonons or spin–orbit coupling", "program": "dft", "known_error": "In our tests on 54 crystals with direct gaps over 1.2 eV, it missed the refractive index measured below the gap by 3% on average, while Abbe numbers were about a quarter too high, and absorption near the edge was often only half the measured."}, "notes": ["If p, d or f levels of Bi form a band edge, spin–orbit coupling mixes them, which can brighten a weak or forbidden transition, though not one that parity forbids, and can shrink the spread between polarisations.", "The onsets share the error of HSE06's gap. In our tests on 56 compounds of Tl, Pb or Bi, HSE06 without spin–orbit coupling missed the measured gap by 0.5 eV on average, and was usually too wide.", "Coordinates of k are in the reciprocal axes of the conventional cell.", "The remaining notes are on the crystal's structure and ground state.", "r²SCAN puts Cu's and Ag's filled d levels too high, so such a compound's gap is typically 0.6 to 1.1 eV too narrow, and can close.", "With spin–orbit coupling a gap in r²SCAN is usually too narrow, so it needn't be nearer the real one than the gap without."], "caution": "Some of these results are doubtful; see the notes after them.", "values": {"refractive_index_at_long_wavelengths": 3.42, "electronic_permittivity": 11.7, "refractive_index_at_589_nm": 4.24, "refractive_index_at_589_nm_by_polarisation": {"across c": 4.4, "along c": 3.92}, "birefringence_at_long_wavelengths": 0.28, "birefringence_at_589_nm": 0.475, "abbe_number": null, "onset_of_direct_absorption_at_1_per_μm_eV": 1.85, "onset_above_band_gap_eV": 0.63, "onset_of_direct_absorption_at_10_per_μm_eV": 2.07, "direct_absorption_at_589_nm_per_μm": 11, "efficiency_of_an_ideal_solar_cell_0.5_μm_thick_by_direct_absorption_percent": 15.6}, "structure": {"cell": {"a": 7.962, "c": 19.09}, "sites": [["Ag", "9d", 0.5, 0, 0.5], ["Bi", "9e", 0.5, 0, 0], ["Sn", "3a", 0, 0, 0], ["S", "6c", 0, 0, 0.2481], ["S", "18h", 0.1522, 0.8478, 0.0801]], "relaxed_in": "r²SCAN", "starting_structure": "a calculated one from the Alexandria database"}, "ground_state": {"method": "r²SCAN", "program": "dft", "energy_above_hull_meV_per_atom": 8, "magnetic_order": "none"}, "notes_on_the_results": {"notes": ["Every transition is moved up by 0.48 eV, which makes the least direct gap 1.70 eV, as in HSE06. The band gap in HSE06 is 1.22 eV, and without phonons nothing is absorbed between the two.", "The transition across r²SCAN's least direct gap, at the zone-boundary point k = (0, 0.5, 1), is weak: its Kane energy 2|p|²/m is 0.06 eV, as a mean over polarisations (0.09 across c and 0.00 along c). The first transition at that point whose mean Kane energy is 1 eV or more lies 1.51 eV higher.", "Some polarisation reaches 1 per μm at 1.85 eV, and at 1.93 eV all of them do, a spread of 0.09 eV. By axis, it is first reached at 1.85 eV across c and 1.93 eV along c.", "Up to 9 eV, the mean ε₂, smoothed, has peaks of 24 at 3.5 eV and 5.4 at 6.8 eV.", "Light of 589 nm lies above the direct gap, so the index there is the real part of a complex one, which we haven't tested and which can change fast with the wavelength. The mean index rises by 0.3123 from 656 to 486 nm, for an Abbe number of 10.4, which doesn't count, since the crystal absorbs at or near those wavelengths.", "Sunlight (AM1.5G) offers 39.0 mA/cm² above the band gap of 1.22 eV, of which a film 500 nm thick on a mirror, with no reflection at its front, absorbs 18.8 by direct transitions. With only the radiative loss of a perfect absorber with that gap, a film's efficiency would be 15.6%. With so indirect a gap a real film also absorbs with a phonon's help, as silicon does, and could be far more efficient.", "Spin–orbit coupling, which is left out, narrows the least direct gap by 0.25 eV, and may move the onsets by as much. A solar cell's efficiency could be far from this one."]}, "run_times": {"this_property": ["HSE06 single point with band energies (15 atoms, 50 k-points, bands at 2 k-points): 34 s on 16 vCPUs (AMD EPYC).", "r²SCAN single point with independent-particle optics, 2 runs (15 atoms, 98 k-points): 12 s (1 k-point for the optics, 23 empty bands) and 6.3 min (65 empty bands) on 4 vCPUs (AMD EPYC).", "Together these used 35 vCPU-minutes."]}}